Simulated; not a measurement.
{"formula": "U2PtCu3Si4", "space_group": "P-4m2", "property": "magnetic ground state among collinear orders", "method": {"name": "r²SCAN", "program": "dft", "known_error": "On compounds of Ce, Yb and the actinides in our tests, it told rightly whether a magnet has a net moment or is an antiferromagnet in 29 of 41, and gave moments to 30 of 43 that have no magnetic order. Its competing phases and elements may have used any of our builds. Put on one zero, their energies agreed within 0.13 meV per atom in nine of ten, but about one magnetic run in fifty ended in another state."}, "notes": ["The moments are spins alone, and a site's is that within a sphere whose radius is about 0.4 of its atom's shortest bond.", "The values with spin–orbit coupling rest on a further run, with no atom moved and the spins started along c. All the others leave it out. A small change in an actinide's spin doesn't show that the coupling matters little.", "A partly filled 5f shell has several states in r²SCAN, and a calculation can end in one that is up to 0.1 eV per atom above the lowest, with another gap and another ranking of the magnetic orders. In our tests, r²SCAN's volumes for metals with moments on uranium ran from 4% too small to 7% too large.", "The moments on uranium are the spins alone, without the orbital moment, which opposes the spin and is usually as large or larger. The real moments on uranium, and their order, may be quite different, and in many such metals they vanish.", "The fillings of the 5f orbitals in these states weren't compared, so some of the difference between them may not be a coupling of the spins.", "DFT can miss strong correlation in the 5f bands of uranium, so the real states at the Fermi level may be quite different.", "r²SCAN can give a metal moments that are too large, or that the real one lacks, and can choose the wrong order."], "caution": "Some of these results are doubtful; see the notes after them.", "values": {"magnetic_order": "antiferromagnetic", "kind_of_order_is_decided_in_this_method": true, "net_moment_μB_per_formula_unit": 0.0, "site_moments_μB": {"U": [2.35, -2.35], "Pt": [0.09, -0.09, 0.0]}, "with_spin_orbit": {"sizes_of_spin_moments_μB": {"U": 2.17}}, "without_it_on_the_same_k_points": {"sizes_of_spin_moments_μB": {"U": 2.35}}, "list_of_orders": [{"order": "the ground state's order (spins opposed in half of the U–U pairs at 4.01 Å, all at 5.67 Å, half at 5.70 Å and half at 5.89 Å)", "energy_meV_per_magnetic_atom": -62}, {"order": "spins opposed in none of the U–U pairs at 4.01 Å, none at 5.67 Å, all at 5.70 Å and all at 5.89 Å", "energy_meV_per_magnetic_atom": -16.2}, {"order": "spins opposed in none of the U–U pairs at 4.01 Å, none at 5.67 Å, none at 5.70 Å and all at 5.89 Å", "energy_meV_per_magnetic_atom": -15.5}, {"order": "spins opposed in none of the U–U pairs at 4.01 Å, none at 5.67 Å, all at 5.70 Å and none at 5.89 Å", "energy_meV_per_magnetic_atom": -6.8}, {"order": "parallel spins", "energy_meV_per_magnetic_atom": 0}, {"order": "spins opposed in all of the U–U pairs at 4.01 Å, none at 5.67 Å, half at 5.70 Å and half at 5.89 Å", "energy_meV_per_magnetic_atom": 3.5}]}, "structure": {"cell": {"a": 4.007, "c": 10.123}, "sites": [["U", "2g", 0, 0.5, 0.2547], ["Pt", "1a", 0, 0, 0], ["Cu", "1b", 0.5, 0.5, 0], ["Cu", "1c", 0.5, 0.5, 0.5], ["Cu", "1d", 0, 0, 0.5], ["Si", "2g", 0, 0.5, 0.6308], ["Si", "2g", 0, 0.5, 0.8654]], "relaxed_in": "r²SCAN", "starting_structure": "a guess, made by putting other elements into another crystal's structure, and relaxing or resizing it with learned potentials"}, "ground_state": {"method": "r²SCAN", "program": "dft", "energy_above_hull_meV_per_atom": 4}, "notes_on_the_results": {"notes": ["By their coarse meshes of k-points, the list's energies can be several meV off.", "Spins are opposed in half of the U–U pairs at 4.01 Å and in all at 5.67 Å.", "This is the lowest state found from nine collinear starts. The list's distances and energies, per U, are from rougher runs with fewer k-points, on the structure relaxed from parallel spins. With the two compared states relaxed and with the full k-points, this state lies 65 meV per U below parallel spins. The list leaves out further states, from −38 up."]}}